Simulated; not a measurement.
{"formula": "NaAgPb2Br6", "space_group": "R3", "property": "effective masses", "method": {"name": "r²SCAN+rVV10 without spin–orbit coupling or phonons, as the bare bands' conductivity masses, averaged over each edge's carriers at 300 K", "program": "The DFT code and BoltzTraP2 26.3.1"}, "notes": ["A carrier's mass is the harmonic mean over directions.", "The distance to the next band is the least at one k-point, among the states within 0.1 eV of the edge.", "Spin–orbit coupling on its heavy atoms can change the masses markedly.", "Coordinates of k are in the reciprocal axes of the conventional cell.", "The remaining notes are on the crystal's structure and ground state.", "r²SCAN+rVV10 puts Cu's and Ag's filled d levels too high, so such a compound's gap is typically 1 to 2 eV too narrow, and can close.", "With spin–orbit coupling a gap in r²SCAN+rVV10 is usually too narrow, so it needn't be nearer the real one than the gap without."], "caution": "Some of these results are doubtful; see the notes after them.", "values": {"electron_mass_mₑ": 1.0, "electron_masses_by_direction_mₑ": {"in the ab plane": 1.1, "along c": 0.97}, "electron_density_of_states_mass_mₑ": 4.6, "effective_density_of_conduction_states_at_300_K_per_cm3": 2.4e+20, "conduction_bottom_at": "zone-boundary point k = (0, 0.5, 1)", "distance_to_the_next_conduction_band_eV": 0.05, "hole_mass_mₑ": 9.1, "hole_masses_by_direction_mₑ": {"in the ab plane": 11, "along c": 7.0}, "hole_density_of_states_mass_mₑ": 14, "effective_density_of_valence_states_at_300_K_per_cm3": 1.3e+21, "valence_top_at": "near k = (0.05, 0.17, 0.06)", "distance_to_the_next_valence_band_eV": 0.0}, "structure": {"cell": {"a": 7.444, "c": 19.88}, "sites": [["Na", "3a", 0, 0, 0], ["Ag", "3a", 0, 0, 0.499], ["Pb", "3a", 0, 0, 0.1947], ["Pb", "3a", 0, 0, 0.6941], ["Br", "9b", 0.0118, 0.3725, 0.7619], ["Br", "9b", 0.024, 0.7086, 0.5937]], "relaxed_in": "r²SCAN+rVV10", "starting_structure": "a calculated one from the Alexandria database"}, "ground_state": {"method": "r²SCAN+rVV10", "program": "dft", "energy_above_hull_meV_per_atom": 36, "magnetic_order": "none"}, "notes_on_the_results": {"notes": ["HSE06 puts the valence top at Γ, so the holes' masses may differ from these."], "on_the_method": {"known_error": "We have no test on bands as narrow as its holes', whose masses depend strongly on the functional, and whose real carriers often hop as small polarons."}}, "run_times": {"this_property": ["r²SCAN+rVV10 single point with band energies, 3 runs (10 atoms, 3×3×3 k-mesh): from 10 s (bands at 1 k-point) to 24 s (bands at 35 k-points) on 4 vCPUs (Intel Xeon), summing to 53 s.", "r²SCAN+rVV10 single point with band energies, 4 runs (10 atoms, 3×3×3 k-mesh): from 11 s (bands at 261 k-points) to 20 s (bands at 259 k-points) on 16 vCPUs, summing to 59 s.", "BoltzTraP2, band interpolation and Boltzmann transport (10 atoms, 6 bands, 530 irreducible k-points): 18 s on 4 vCPUs (AMD EPYC).", "Together these used 20 vCPU-minutes."]}}